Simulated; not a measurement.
{"formula": "ScNi3Cu2", "space_group": "P6/mmm", "property": "Bader charges", "method": {"name": "r²SCAN, with Bader's analysis of the density", "program": "our DFT code", "known_error": "In our tests on over 100 crystals, our DFT code's and VASP's mean charges of an element differed by 0.01 e in the median, and by about 0.3 e at most, in perchlorates, where our DFT code's match a calculation with all the electrons."}, "notes": ["A Bader charge is not an oxidation state: in a salt it's usually smaller, and in an alloy it also counts how the atoms share the space.", "Our own script averages the atoms' charges, and gives any maximum of the density on a bond between two like atoms of a non-metal or metalloid to those atoms.", "Electrons between the atoms, as in an electride, count as an atom's unless the density has a maximum there."], "values": {"mean_charges_e": {"Sc": 1.68, "Ni": -0.35, "Cu": -0.32}, "mean_basin_volumes_Å3": {"Sc": 11.1, "Ni": 13.6, "Cu": 12.8}}, "structure": {"cell": {"a": 4.759, "c": 3.939}, "sites": [["Sc", "1a", 0, 0, 0], ["Ni", "3g", 0.5, 0, 0.5], ["Cu", "2c", "1/3", "2/3", 0]], "relaxed_in": "r²SCAN", "starting_structure": "a calculated one from the Alexandria database"}, "ground_state": {"method": "r²SCAN", "program": "our DFT code", "energy_above_hull_meV_per_atom": 77, "magnetic_order": "none"}, "run_times": {"this_property": ["Our DFT code, r²SCAN single point with Bader charges (6 atoms, 1,573 k-points): 27 s on 4 vCPUs (Intel Xeon)."]}}